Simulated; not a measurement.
{"property": "hyperfine couplings of a paramagnetic defect, as ESR and ENDOR would see them", "host": "α-Al₂O₃", "formula": "Al2O3", "defect": "Si on a site of Al next to an interstitial O", "symbol": "Si_Al–O_i", "charge": 0, "spin_S": "1/2", "method": "Every coupling is calculated by DFT, and not measured, in the plane-wave PAW program VASP 6.6.1 (a patched build), with the tensors as in Szász, Hornos, Marsman and Gali (Phys. Rev. B 88, 075202). Each is under its method's name: the screened hybrid HSE06; DD-PBE0, an unscreened hybrid with a share of 1/ε∞ = 0.322 of exact exchange (with ε∞ from r²SCAN in our DFT code); the meta-GGA r²SCAN; or the GGA PBEsol. With less exact exchange a trapped carrier tends to spread further. The cell has 190 sites, on r²SCAN's lattice from our DFT code, with the Γ point alone, a cutoff of 400 eV and the PAW files Al_GW, O and Si_GW. The starting structure and the spin came from an earlier search over sites, shapes and spins, in r²SCAN and HSE06 in our DFT code. HSE06 relaxed it at that spin, aiming at forces under 0.05 eV/Å. Each method was then made self-consistent at that one structure and spin, from HSE06's orbitals. The contact term includes VASP's perturbative term for the core's polarisation at O, which VASP finds with a GGA's potential in every method. It leaves out the frozen core's polarisation at Al and Si. The calculation is scalar-relativistic, with no spin–orbit coupling, and so has no g shift and no orbital term. It has no vibrations either. Nuclear spins, moments and abundances are from EasySpin's table, after Stone (IAEA INDC(NDS)-0658 and 0650).", "lab_check": "For nuclei other than transition-metal guests' own, the method passed its check against 73 measured couplings of 45 centres: HSE06's median error in a coupling's size was 7%, with 65 within 30%. DD-PBE0's was 7%, r²SCAN's 10% and PBEsol's 19%. HSE06's median error in 16 measured quadrupole couplings' sizes was 8%, and 58 of 71 centres had the point group of their source's model. Signs weren't checked, and many of the measured values were read from abstracts or from others' tables. Another 8 measured centres have no finished calculation.", "known_error": "In tests in HSE06 on a few centres, the largest coupling of the atom with the most spin changed by up to 7% in a cell twice as large (5 centres, in SiC, AlN, Si₃N₄ and HfO₂), by up to 3% with a higher cutoff and finer grids (9 centres), and by under 1% when relaxed further (10). In the first two of those tests, weaker couplings changed by up to 11% and 6%. All of those were at the Γ point. For five more centres in smaller cells of InGaZnO₄, In₂O₃ and ZnO, three of them at a mean-value point, the higher cutoff and finer grids changed none by over 4%. In narrower gaps the spin reaches further, and the errors are larger: for Se⁺ in Si, in PBEsol, 512 sites on a mesh changed the nearest Si's coupling by about 20%, and a weaker one by over a factor of two. Each PAW file was tested on a few small radicals or free ions, against all-electron X2C in PySCF in the same functional, with the coupling's operator by our own code. Each isotope below has VASP's error in a for the worst test with s-like spin, and for the worst with pure p or d spin, whose a comes from polarisation alone, where there was such a test. Those errors are percentages of the all-electron HSE06 value, and a positive one lies on the side away from zero. With p or d spin, much of r²SCAN's and PBEsol's difference from HSE06 in a is this error in the core's treatment, so b and the atoms' spins compare the functionals more fairly. The field gradients weren't tested in that way. Quadrupole couplings of B, Zn, Ga, Ge and In may be somewhat off. Searching 61 defects again, with three times the random moves, found a lower state at 7 of their 183 stable charges (4%).", "definitions": "Couplings are for H = S·A·I, with the state's whole spin S, and include the sign of the isotope's magnetic moment. The isotropic part a is the contact term. The axial part b is half of the dipolar principal value of largest size, so an axial tensor has a + 2b along its axis and a − b across it. At g = 2, 28.0 MHz splits a line by 1 mT. Vzz is the electric field gradient's principal value of largest size, and η is |Vxx − Vyy|/|Vzz|. In the methods other than HSE06, b and Vzz are from the principal values whose axes lie nearest to HSE06's. An atom's spin is the net spin, in electrons, of all the space that is nearer to it than to any other atom, so a vacancy's is shared among its neighbours. The parts by angular momentum are those within its PAW sphere, which misses much of a diffuse orbital and can take in some of a neighbour's. Places are in Å from the defect's middle. They and the axes are in the Cartesian frame of the primitive cell below. A small v is a vacancy.", "notes": ["In the search this charge was never the lowest, at any Fermi level in the gap, so it would be seen only out of equilibrium, as after light or irradiation.", "The quadrupole coupling of Al may be somewhat too small, through its PAW file."], "structure_in_HSE06": {"in_words": "One O lies between the sites, with 4 Al at 1.85 to 2.31 Å and 4 O at 1.89 to 2.39 Å. One Si lies on a 6-fold site of Al, with 6 O at 1.70 to 1.95 Å. Those two atoms are 3.72 Å apart. Of the host's other atoms, these have drawn apart: Al–O from 1.97 to 2.60 Å.", "atoms_as_element_x_y_z_spin": ["O -0.82 1.01 1.33 0.49", "Si 0.82 -1.01 -1.33 0.00", "O 0.26 0.14 -0.22 0.04", "O 1.52 -2.38 -2.11 0.00", "O -0.73 -0.93 -2.14 0.00", "O 1.71 0.30 -2.15 0.00", "Al 0.81 1.72 0.83 -0.01", "Al -1.54 0.43 2.95 -0.01", "O -0.84 2.24 2.76 0.45", "O 0.10 -2.24 -0.02 0.00", "O 2.27 -1.03 -0.03 0.00", "Al -1.55 0.49 -0.64 0.01", "Al -1.60 3.18 1.39 -0.01", "O -2.45 1.99 -0.06 0.00", "O -0.82 -1.20 2.23 0.00", "O 1.52 0.52 2.18 0.00", "O -0.14 3.14 0.06 0.00", "Al 0.81 -0.99 1.37 0.00"]}, "spin_on_all_atoms_by_element": {"HSE06": {"Al": -0.02, "O": 1.01, "Si": 0.0}, "DD-PBE0": {"Al": -0.02, "O": 1.02, "Si": 0.0}, "r²SCAN": {"Al": -0.01, "O": 1.01, "Si": 0.01}, "PBEsol": {"Al": -0.01, "O": 1.0, "Si": 0.01}}, "isotopes": {"¹⁷O": {"I": "5/2", "γ/2π_MHz/T": -5.774, "Q_barn": -0.0256, "natural_abundance_percent": 0.038, "tests_on_radicals": {"with s-like spin": {"all_electron_a_in_HSE06_MHz": -275, "VASP's_error_percent": {"HSE06": 3, "r²SCAN": 15, "PBEsol": 6}}, "with pure p spin": {"all_electron_a_in_HSE06_MHz": -58.8, "VASP's_error_percent": {"HSE06": 5, "r²SCAN": 69, "PBEsol": 19}}, "VASP's_error_in_b_in_HSE06_percent": 2}}, "²⁹Si": {"I": "1/2", "γ/2π_MHz/T": -8.465, "natural_abundance_percent": 4.6832, "tests_on_radicals": {"with s-like spin": {"all_electron_a_in_HSE06_MHz": -416, "VASP's_error_percent": {"HSE06": 1, "r²SCAN": -5, "PBEsol": 2}}, "with pure p spin": {"all_electron_a_in_HSE06_MHz": -145, "VASP's_error_percent": {"HSE06": 3, "r²SCAN": -15, "PBEsol": 8}}, "VASP's_error_in_b_in_HSE06_percent": -1}}, "²⁷Al": {"I": "5/2", "γ/2π_MHz/T": 11.103, "Q_barn": 0.1466, "natural_abundance_percent": 100.0, "tests_on_radicals": {"with s-like spin": {"all_electron_a_in_HSE06_MHz": 640, "VASP's_error_percent": {"HSE06": -1, "r²SCAN": -5, "PBEsol": 0}}, "with pure p spin": {"all_electron_a_in_HSE06_MHz": -118, "VASP's_error_percent": {"HSE06": 4, "r²SCAN": 11, "PBEsol": -4}}, "VASP's_error_in_b_in_HSE06_percent": 0}}}, "about_the_shells": "No symmetry was imposed on the runs. The approximate point group has those of the crystal's operations that keep the nearby atoms within 0.07 Å (0.2 Å in a flexible network, if its bonds match), and the main spins and their couplings within 15%, in HSE06 or on a mesh if one was run. Spins and tensors are averaged over it, since the supercell and its k-point often have less symmetry than the defect. Where they split like nuclei by more than that, the group found is too low. A shell is the nuclei of one element that lie about as far from the defect's middle and whose principal values match within about 5% of the largest, by symmetry or by chance. Its values are their mean, and its place, neighbours and axis are those of one of them. Only the defect's own atoms, those with the most spin and the most strongly coupled are given, and none that lies nearly as close to the defect's image in the next cell. The values are for one frozen structure, whose spin can be gathered on fewer atoms than ESR finds. A real centre that hops or tunnels between like distortions shows their average, and one on another of the host's sites may differ.", "approximate_point_group": "C1", "shells": [{"nucleus": "¹⁷O", "count": 1, "role": "the defect's own and the one with the most spin in HSE06", "place_Å": "-0.82 1.01 1.33", "neighbours": "3 Al at 1.85 to 2.16 Å and 2 O at 1.89 to 2.08 Å", "spin_on_each_atom": {"HSE06": 0.486, "DD-PBE0": 0.494, "r²SCAN": 0.476, "PBEsol": 0.456}, "spin_in_its_sphere_in_HSE06": {"s": 0.012, "p": 0.431}, "isotropic_a_MHz": {"HSE06": -74.1, "DD-PBE0": -78.9, "r²SCAN": -99.9, "PBEsol": -57.8}, "core's_part_of_a_in_HSE06_MHz": 72.3, "axial_b_MHz": {"HSE06": -85.8, "DD-PBE0": -87.4, "r²SCAN": -84.5, "PBEsol": -78.5}, "principal_values_in_HSE06_MHz": [-246, 11.9, 11.5], "axis_of_b_in_HSE06": "-0.13 0.72 0.68", "quadrupole_coupling_eQVzz/h_MHz": {"HSE06": -7.21, "DD-PBE0": -7.4, "r²SCAN": -6.98, "PBEsol": -6.42}, "η_in_HSE06": 0.47}, {"nucleus": "²⁹Si", "count": 1, "role": "the defect's own", "place_Å": "0.82 -1.01 -1.33", "from_the_nearest_atom_with_the_most_spin_Å": 3.72, "neighbours": "6 O at 1.70 to 1.95 Å", "spin_on_each_atom": {"HSE06": 0.004, "DD-PBE0": 0.004, "r²SCAN": 0.005, "PBEsol": 0.006}, "spin_in_its_sphere_in_HSE06": {"s": 0.001, "p": 0.002, "d": 0.001}, "isotropic_a_MHz": {"HSE06": -13.6, "DD-PBE0": -12.3, "r²SCAN": -17.1, "PBEsol": -20.9}, "axial_b_MHz": {"HSE06": -1.2, "DD-PBE0": -1.14, "r²SCAN": -1.33, "PBEsol": -1.44}, "principal_values_in_HSE06_MHz": [-16.0, -12.4, -12.4], "axis_of_b_in_HSE06": "-0.23 0.71 0.66"}, {"nucleus": "¹⁷O", "count": 1, "place_Å": "-0.84 2.24 2.76", "from_the_nearest_atom_with_the_most_spin_Å": 1.89, "neighbours": "3 Al at 1.83 to 1.94 Å and 1 O at 1.89 Å", "spin_on_each_atom": {"HSE06": 0.453, "DD-PBE0": 0.457, "r²SCAN": 0.448, "PBEsol": 0.435}, "spin_in_its_sphere_in_HSE06": {"s": 0.011, "p": 0.402}, "isotropic_a_MHz": {"HSE06": -64.3, "DD-PBE0": -69.6, "r²SCAN": -86.7, "PBEsol": -46.7}, "core's_part_of_a_in_HSE06_MHz": 68.4, "axial_b_MHz": {"HSE06": -80.7, "DD-PBE0": -81.6, "r²SCAN": -79.9, "PBEsol": -75.2}, "principal_values_in_HSE06_MHz": [-226, 16.7, 16.1], "axis_of_b_in_HSE06": "-0.03 0.61 0.79", "quadrupole_coupling_eQVzz/h_MHz": {"HSE06": -4.87, "DD-PBE0": -4.97, "r²SCAN": -4.72, "PBEsol": -4.36}, "η_in_HSE06": 0.71}, {"nucleus": "¹⁷O", "count": 1, "place_Å": "0.26 0.14 -0.22", "from_the_nearest_atom_with_the_most_spin_Å": 2.08, "neighbours": "1 Si at 1.70 Å and 3 Al at 1.90 to 2.02 Å", "spin_on_each_atom": {"HSE06": 0.042, "DD-PBE0": 0.04, "r²SCAN": 0.046, "PBEsol": 0.051}, "spin_in_its_sphere_in_HSE06": {"s": 0.005, "p": 0.034}, "isotropic_a_MHz": {"HSE06": -41.7, "DD-PBE0": -41.5, "r²SCAN": -45.1, "PBEsol": -43.4}, "core's_part_of_a_in_HSE06_MHz": 5.28, "axial_b_MHz": {"HSE06": -7.48, "DD-PBE0": -7.19, "r²SCAN": -8.18, "PBEsol": -8.62}, "principal_values_in_HSE06_MHz": [-56.7, -34.3, -34.2], "axis_of_b_in_HSE06": "0.72 -0.19 -0.67", "quadrupole_coupling_eQVzz/h_MHz": {"HSE06": 2.22, "DD-PBE0": 2.25, "r²SCAN": 2.12, "PBEsol": 2.02}, "η_in_HSE06": 0.85}, {"nucleus": "²⁷Al", "count": 1, "place_Å": "-1.54 0.43 2.95", "from_the_nearest_atom_with_the_most_spin_Å": 1.87, "neighbours": "7 O at 1.87 to 2.15 Å", "spin_on_each_atom": {"HSE06": -0.007, "DD-PBE0": -0.008, "r²SCAN": -0.006, "PBEsol": -0.004}, "spin_in_its_sphere_in_HSE06": {"s": -0.003, "p": -0.003}, "isotropic_a_MHz": {"HSE06": -31.1, "DD-PBE0": -33.9, "r²SCAN": -26.4, "PBEsol": -22.5}, "axial_b_MHz": {"HSE06": 0.86, "DD-PBE0": 0.89, "r²SCAN": 0.79, "PBEsol": 0.85}, "principal_values_in_HSE06_MHz": [-32.8, -31.1, -29.4], "quadrupole_coupling_eQVzz/h_MHz": {"HSE06": 2.32, "DD-PBE0": 2.37, "r²SCAN": 2.21, "PBEsol": 2.15}, "η_in_HSE06": 0.3}, {"nucleus": "¹⁷O", "count": 1, "place_Å": "0.13 3.33 4.49", "from_the_nearest_atom_with_the_most_spin_Å": 4.04, "neighbours": "4 Al at 1.86 to 1.98 Å", "spin_on_each_atom": {"HSE06": 0.028, "DD-PBE0": 0.026, "r²SCAN": 0.032, "PBEsol": 0.037}, "spin_in_its_sphere_in_HSE06": {"s": 0.002, "p": 0.023}, "isotropic_a_MHz": {"HSE06": -19.3, "DD-PBE0": -19.2, "r²SCAN": -21.9, "PBEsol": -20.2}, "core's_part_of_a_in_HSE06_MHz": 3.79, "axial_b_MHz": {"HSE06": -5.18, "DD-PBE0": -4.92, "r²SCAN": -5.86, "PBEsol": -6.35}, "principal_values_in_HSE06_MHz": [-29.6, -14.1, -14.1], "axis_of_b_in_HSE06": "0.58 0.39 0.71", "quadrupole_coupling_eQVzz/h_MHz": {"HSE06": 2.14, "DD-PBE0": 2.16, "r²SCAN": 2.02, "PBEsol": 1.91}, "η_in_HSE06": 0.69}, {"nucleus": "²⁷Al", "count": 1, "place_Å": "-1.60 3.18 1.39", "from_the_nearest_atom_with_the_most_spin_Å": 2.31, "neighbours": "6 O at 1.83 to 2.06 Å", "spin_on_each_atom": {"HSE06": -0.008, "DD-PBE0": -0.009, "r²SCAN": -0.007, "PBEsol": -0.005}, "spin_in_its_sphere_in_HSE06": {"s": -0.002, "p": -0.004, "d": -0.001}, "isotropic_a_MHz": {"HSE06": -20.1, "DD-PBE0": -22.0, "r²SCAN": -17.3, "PBEsol": -14.4}, "axial_b_MHz": {"HSE06": 0.85, "DD-PBE0": 0.83, "r²SCAN": 0.77, "PBEsol": 0.94}, "principal_values_in_HSE06_MHz": [-21.1, -20.9, -18.4], "axis_of_b_in_HSE06": "0.43 -0.48 0.77", "quadrupole_coupling_eQVzz/h_MHz": {"HSE06": 4.61, "DD-PBE0": 4.63, "r²SCAN": 4.5, "PBEsol": 4.52}, "η_in_HSE06": 0.51}, {"nucleus": "²⁷Al", "count": 1, "place_Å": "0.81 1.72 0.83", "from_the_nearest_atom_with_the_most_spin_Å": 1.85, "neighbours": "6 O at 1.83 to 2.03 Å", "spin_on_each_atom": {"HSE06": -0.007, "DD-PBE0": -0.007, "r²SCAN": -0.006, "PBEsol": -0.005}, "spin_in_its_sphere_in_HSE06": {"s": -0.002, "p": -0.003, "d": -0.002}, "isotropic_a_MHz": {"HSE06": -13.3, "DD-PBE0": -13.8, "r²SCAN": -13.4, "PBEsol": -13.3}, "axial_b_MHz": {"HSE06": 0.78, "DD-PBE0": 0.76, "r²SCAN": 0.71, "PBEsol": 0.78}, "principal_values_in_HSE06_MHz": [-14.4, -13.8, -11.8], "axis_of_b_in_HSE06": "0.89 0.23 -0.40", "quadrupole_coupling_eQVzz/h_MHz": {"HSE06": 9.58, "DD-PBE0": 9.63, "r²SCAN": 9.28, "PBEsol": 9.37}, "η_in_HSE06": 0.87}], "agreement_between_methods": {"about": "Each is against HSE06. The overlap is 1 − Σ|s − s′|/Σ(|s| + |s′|) over all atoms, and is 1 where their spins are the same. The counts and the mean are over the shells above that have a principal value of 5 MHz or more in HSE06, and the mean is of the changes' sizes, in the principal value whose axis lies nearest to that of HSE06's largest.", "DD-PBE0": {"overlap_of_the_atoms'_spins": 0.99, "shells_with_the_same_sign_of_a": "8 of 8", "same_strongest_shell": true, "mean_change_in_the_largest_principal_value_percent": 5}, "r²SCAN": {"overlap_of_the_atoms'_spins": 0.99, "shells_with_the_same_sign_of_a": "8 of 8", "same_strongest_shell": true, "mean_change_in_the_largest_principal_value_percent": 11}, "PBEsol": {"overlap_of_the_atoms'_spins": 0.95, "shells_with_the_same_sign_of_a": "8 of 8", "same_strongest_shell": true, "mean_change_in_the_largest_principal_value_percent": 18}}, "host_crystal": {"space_group": "R-3c", "primitive_cell_Å": ["-4.7596 0.0000 0.0000", "2.3798 -4.1219 0.0000", "-2.3798 1.3740 4.3321"], "supercell_matrix": [[-2, -3, -1], [0, 2, -1], [3, 0, -1]], "nearest_image_Å": 12.7}, "run_times": ["a rough start in PBEsol or PBEsol+U, an HSE06 relaxation, and the couplings in HSE06 and then in the three other methods, in VASP (191 atoms): 5,031 s on 16 vCPUs (AMD EPYC)."]}